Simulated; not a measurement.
{"material": "amorphous Hf₇₀Ta₁₆Si₁₄ oxide", "nominal_atomic_percent": {"Hf": 22.73, "O": 67.53, "Si": 4.55, "Ta": 5.19}, "how_its_cells_were_made": "The learned potential PET-MAD-S 1.6 cooled 6 melts of about 100 atoms (starting temperature 4300 to 4400 K) at 94 to 97 K/ps, with its pressure corrected to DFT's, to 45% of their starting temperature, and then to 300 K in a few ps. VASP, in r²SCAN+rVV10 without spin, then relaxed each glass's atoms and volume at 0 K. Springs kept the hot anions from pairing. So fast a quench leaves more disorder than a real glass has, and the composition may really crystallise or unmix.", "cell": "Number 2 of 6. One cell's values scatter about the glass's.", "atoms_in_the_cell": {"Hf": 23, "O": 66, "Si": 5, "Ta": 4}, "structure": {"method": "A learned potential's quench, last relaxed in r²SCAN+rVV10 by our DFT code.", "cubic_cell_side_angstrom": 10.873, "positions_angstrom": {"Hf": [[5.43, 9.78, 2.63], [3.27, 1.46, 8.62], [4.15, 3.62, 3.82], [6.55, 4.9, 10.47], [10.53, 5.09, 4.86], [1.55, 1.62, 5.84], [6.35, 8.11, 0.03], [8.68, 2.39, 0.05], [1.25, 9.45, 7.97], [3.16, 9.36, 10.76], [6.56, 2.77, 7.9], [2.9, 3.81, 0.77], [7.09, 4.94, 4.79], [5.88, 10.12, 7.97], [4.89, 0.79, 5.22], [8.98, 5.58, 2.11], [2.71, 0.82, 2.56], [0.03, 2.43, 3.05], [5.22, 1.78, 0.27], [0.41, 3.95, 8.53], [2.01, 6.45, 9.91], [0.5, 8.65, 1.91], [4.33, 6.44, 2.22]], "O": [[10.66, 2.48, 6.82], [4.43, 6.22, 6.54], [9.07, 1.72, 4.61], [1.63, 7.96, 0.36], [8.29, 4.44, 0.53], [5.25, 9.75, 5.96], [7.17, 9.53, 1.4], [3.37, 0.77, 6.69], [4.46, 10.87, 1.11], [3.26, 4.1, 5.56], [5.36, 5.3, 3.7], [4.1, 2.33, 2.13], [5.39, 8.03, 3.73], [8.99, 7.5, 8.0], [3.07, 8.13, 5.42], [5.18, 0.84, 9.24], [3.42, 5.92, 0.39], [8.46, 0.42, 10.63], [0.69, 3.36, 4.73], [9.22, 1.97, 2.01], [4.61, 8.32, 1.21], [5.94, 2.6, 4.42], [10.41, 5.31, 7.01], [8.24, 2.02, 7.26], [7.4, 4.69, 8.54], [10.08, 2.93, 9.7], [2.69, 8.14, 9.02], [7.79, 9.87, 8.13], [2.0, 2.83, 7.78], [10.43, 4.46, 2.79], [1.05, 0.88, 3.87], [4.5, 3.05, 8.06], [1.53, 2.46, 1.78], [8.78, 3.98, 5.6], [3.93, 10.47, 3.71], [7.65, 3.87, 3.09], [6.8, 6.79, 9.52], [0.57, 7.77, 7.17], [6.86, 2.71, 9.96], [2.12, 5.42, 8.03], [2.75, 7.38, 2.95], [1.15, 6.32, 4.79], [3.26, 2.13, 10.52], [8.42, 8.71, 10.37], [6.82, 1.74, 1.53], [10.41, 9.56, 8.94], [6.01, 1.04, 6.85], [5.01, 3.87, 0.4], [1.96, 10.19, 1.42], [6.35, 6.35, 1.16], [1.55, 4.35, 10.27], [10.09, 7.09, 1.67], [2.38, 10.64, 9.33], [0.93, 10.81, 6.62], [6.74, 6.72, 5.77], [3.25, 1.88, 4.47], [6.53, 0.26, 3.75], [5.71, 8.05, 7.54], [0.82, 8.73, 3.86], [8.76, 6.04, 4.08], [5.17, 9.23, 9.77], [9.87, 9.89, 1.53], [0.01, 6.14, 9.3], [3.1, 4.76, 2.59], [4.85, 5.41, 8.79], [6.14, 4.33, 6.53]], "Si": [[9.21, 2.47, 6.1], [8.93, 8.95, 8.78], [10.43, 6.72, 7.84], [8.58, 9.97, 0.62], [1.93, 7.65, 4.34]], "Ta": [[3.62, 4.61, 7.3], [7.52, 1.97, 3.26], [4.98, 7.88, 5.62], [6.26, 6.13, 7.7]]}}, "density": {"method": "The volume that VASP's r²SCAN+rVV10 gave after the learned potential's quench.", "known_error": "It was 4% from the measured density (root mean square) in 45 oxide glasses and dense films.", "g_per_cm3": 7.78}, "thermal_conductivity": {"method": "Calculated by the harmonic theory of Allen and Feldman, in r²SCAN+rVV10 without spin, by our plane-wave PAW DFT code. That relaxed the cell's atoms again at its volume, to 0.003 eV/Å, and found its force constants by perturbation theory, at 500 eV and Γ. They were interpolated to 4×4×4 wavevectors, with the long-ranged forces of the Born charges. A mode's diffusivity sums its couplings to the others by the heat flux, and we gave that sum's delta function a Gaussian's standard deviation of 1.2 meV, which is four spacings of the lower half of the modes. The modes have Bose–Einstein statistics, and the structure is frozen at every temperature. Anharmonicity, the long free paths of sound waves, any electrons' heat and a film's interfaces are left out.", "known_error": "It usually reads low, and it failed its check on films. For about 55 bulk oxide glasses at room temperature, it gave a median 0.8 of the measured value, and 0.65 to 1.1 for eight in ten. About a quarter of those were measured as diffusivities, which we multiplied by our own heat capacities. For 19 oxide and nitride films the median was 0.8 too, but that range was 0.5 to 1.6, and it predicted the changes between one laboratory's films no better than assuming none. In–Zn and In–Ga–Zn oxides read 0.45 to 0.75, and no oxide of Hf or Zr could be checked. Other temperatures are nearly unchecked, and the cold values can be much lower still, as Si₃N₄'s was at 100 K.", "at_300_k_w_per_m_k": 0.685, "along_x_y_and_z_at_300_k_w_per_m_k": [0.595, 0.742, 0.719], "by_temperature_w_per_m_k": {"100 K": 0.335, "150 K": 0.46, "200 K": 0.558, "250 K": 0.632, "300 K": 0.685, "400 K": 0.755, "500 K": 0.795, "600 K": 0.819}}, "dielectric_response": {"method": "Perturbation theory in r²SCAN+rVV10 by our DFT code, on a shifted 2×2×2 mesh, with the ions' part from the harmonic modes at Γ. One soft mode can dominate that part in a cell.", "known_error": "These weren't themselves checked against measurements. In 356 oxide cells both constants were a median 2% above those of a method in VASP, whose static constant erred by about 25% against measured oxides. That one was 1.6 to 1.8 times too high for five of nine films with much La or Zr, and only 0.4 to 0.6 of the four highest measured constants, those of Nb₂O₅, SrTa₂O₆, LaLuO₃ and a bismuth borate.", "electronic_dielectric_constant": 3.85, "static_dielectric_constant": 13.8, "mean_born_charges_e": {"Hf": 4.88, "O": -2.31, "Si": 3.64, "Ta": 5.52}}, "run_times": ["r²SCAN+rVV10 relaxation, perturbation theory with a field and Allen–Feldman sums in our DFT code (98 atoms): 762 s on 16 vCPUs (AMD EPYC)."]}